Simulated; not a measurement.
{"title": "Diffusion of Hf through Pd₂Si, by Pd vacancies", "series": ["Guests in Pd₂Si, on the Pd site", "Hf in silicides, on a metal's site"], "method": "Plane-wave PAW DFT in our DFT code, in a neutral periodic cell of the ideal crystal, of fixed size, at 0 K, with no zero-point energy or spin–orbit coupling. The learned potential PET-OMat-S 1.0 proposed starting structures, and gives none of the values. r²SCAN relaxed them with quicker settings: a 2×2×2 k-mesh, a smearing of 0.2 eV, coarser grids, larger cores for a host's late metals, and plane waves that fade out around 390 eV. r²SCAN's energies are single points at those structures, on a 6×6×5 mesh (interpolated from a coarser one) with that cutoff at 390 eV and a search for lower electronic and magnetic states, and are extrapolated from a smearing of 0.1 eV to none. PBEsol, RPBE and optB86b-vdW gave single points on the coarse mesh, with spin only where r²SCAN has moments and with those structures stretched to each one's own lattice, and take r²SCAN's correction for the mesh.", "search": "The potential found 22 forms and tried 72 paths between them. r²SCAN then made 29 relaxations, screened the saddles that could matter by single points, and made 23 climbing-image elastic bands, from bent starts. No saddle's vibrations were calculated. The search allows one vacancy, within 5.1 Å of the guest, and at most one host atom on a wrong site, so it leaves out clusters of vacancies. This is diffusion through the perfect lattice, while in a real film grain boundaries are often much faster.", "definitions": "The migration barrier is the highest saddle of the lowest path found on which the guest can travel without end, over the defect's lowest form. The pair has to travel as a whole, so the vacancy must also get round the guest, or leave it and come back. A binding energy is positive where the two attract. The activation energies are the highest saddle over the lone guest on its site, with and without the cost of making the vacancy, and hold at low temperature while few guests are paired. But where a vacancy costs less than the binding energy, most guests on these sites are paired in equilibrium, so the one with equilibrium vacancies counts from the pair, and equals the migration barrier. Clusters aren't allowed for. A guest that prefers another sort of site has to pay that difference too. A removed host atom goes to a reservoir at either of two limits. Each is where the host meets that pure element (face-centred cubic Pd; diamond-cubic Si) or, if that comes first, where the other element's vacancies cost nothing. Each method has its own limits, which are named as in r²SCAN. These are outer bounds, which ignore antisites, the host's other compounds and any that the guest would form. A relaxation volume is by how much the defect would swell the crystal at a fixed shape (which the bulk modulus also assumes), and directions are on the conventional cell's three axes.", "known_errors": "Against measurements, the main method's activation energies with equilibrium vacancies, taken at a pure element's chemical potential or midway between the two and not at these records' narrower limits, were 51% off on average (2.25 eV, and at worst 101% too high, for Mo in MoSi₂) for 10 cases in TiC, ZrC, NbC, NiAl, MoSi₂, TiSi₂, CoSi₂ and TiN, and 9 were too high. That misses our mark for the values. The other functionals erred alike. The cell's size and the search's limits explain a part. The rest, which wasn't tested, is probably that real samples are off stoichiometry, and diffuse by clusters of defects or along boundaries. So diffusion in a real film may be many decades faster. The barrier wasn't checked apart from the other terms. In tests, a final mesh 1.6 times as dense moved 9 barriers by 0.01 eV on average (0.4% of their size, and 0.03 eV at most), and 21 vacancies' formation energies by 0.03 eV on average (1.4% of their size, and 0.13 eV at most). Cells of twice the size moved 14 barriers by 0.09 eV on average (3.0% of their size, and 0.39 eV at most), and 12 vacancies' formation energies by 0.07 eV on average (2.3% of their size, and 0.29 eV at most). VASP in our DFT code's place moved 7 barriers by 0.01 eV on average (0.3% of their size, and 0.02 eV at most), and 4 vacancies' formation energies by 0.01 eV on average (0.3% of their size, and 0.02 eV at most). The search can miss a lower path or form. Of 53 routes that a test searched again, twice as hard and with other potentials, 4 ended with a saddle or a resting form over 0.1 eV lower, and 2 with one that much higher, by up to 23% of the barrier. Binding energies are less sure in proportion. The denser mesh moved 7 of them by 0.03 eV on average (9% of their size, and 0.06 eV at most), and the larger cells moved 10 by 0.04 eV (10%, and 0.14 eV at most).", "doubts": ["Some of these results are doubtful; see the notes after them."], "host": {"name": "Pd₂Si", "structure": "Fe₂P type", "space_group": "P-62m (189)", "r²SCAN lattice constants, Å": [6.468, 6.468, 3.505], "r²SCAN bulk modulus, GPa": 194, "supercell": "108 sites, at least 11.2 Å from their images", "formation energy, eV per atom": {"r²SCAN": -0.69, "PBEsol": -0.76, "RPBE": -0.66, "optB86b-vdW": -0.67}, "r²SCAN mean Bader charges, e": {"Pd": -0.39, "Si": 0.78}, "r²SCAN chemical potentials, in eV from the pure elements'": {"Pd-rich": {"Pd": 0.0, "Si": -2.08}, "Si-rich": {"Pd": -1.04, "Si": 0.0}}}, "values": {"migration barrier, eV": {"r²SCAN": 1.32, "PBEsol": 1.6, "RPBE": 1.24, "optB86b-vdW": 1.47}, "vacancy's formation energy, eV": {"against pure Pd": {"r²SCAN": 1.58, "PBEsol": 1.71, "RPBE": 1.44, "optB86b-vdW": 1.64}, "Pd-rich": {"r²SCAN": 1.58, "PBEsol": 1.71, "RPBE": 1.44, "optB86b-vdW": 1.64}, "Si-rich": {"r²SCAN": 0.54, "PBEsol": 0.57, "RPBE": 0.45}}, "activation energy with equilibrium vacancies, eV": {"Pd-rich": {"r²SCAN": 2.8, "PBEsol": 3.18, "RPBE": 2.6, "optB86b-vdW": 2.93}, "Si-rich": {"r²SCAN": 1.76, "PBEsol": 2.04, "RPBE": 1.61, "optB86b-vdW": 1.92}}, "binding energy of the lowest pair, eV": {"r²SCAN": 0.1, "PBEsol": 0.13, "RPBE": 0.08, "optB86b-vdW": 0.17}, "activation energy at a fixed concentration of vacancies, eV": {"r²SCAN": 1.22, "PBEsol": 1.47, "RPBE": 1.16, "optB86b-vdW": 1.3}, "the path's highest hop that moves the guest": {"in which": "the guest moves 3.42 Å", "its top over the lowest pair, eV": {"r²SCAN": 1.32, "PBEsol": 1.52, "RPBE": 1.24, "optB86b-vdW": 1.47}}, "directions": "That barrier is for travel within the (0 0 1) plane or any equivalent. A vacancy that goes further than 5.1 Å from the guest wasn't tried, and might open more directions at that barrier.", "migration barrier in all three dimensions (an upper bound), eV": {"r²SCAN": 1.96, "PBEsol": 2.11, "RPBE": 1.75, "optB86b-vdW": 1.93}}, "rates": {"about": "Each is log₁₀ of a rate in s⁻¹, as ν exp(−E/kT) with that functional's energy. ν is 1.7 THz, the frequency in a sine-shaped well of the limiting hop's r²SCAN height, length and mass. That leaves out the entropy and the number of equivalent hops, which can add two or more decades, and an error of 0.1 eV is 0.75 decades at 400 °C.", "one pair's passages over the highest saddle": {"100 °C": {"r²SCAN": -5.6, "PBEsol": -9.4, "RPBE": -4.5, "optB86b-vdW": -7.6}, "400 °C": {"r²SCAN": 2.3, "PBEsol": 0.2, "RPBE": 2.9, "optB86b-vdW": 1.2}, "800 °C": {"r²SCAN": 6.0, "PBEsol": 4.7, "RPBE": 6.4, "optB86b-vdW": 5.3}}}, "the lowest form, in r²SCAN": {"form": "The guest is on a site of Pd, 0.12 Å from its centre. Empty site: Pd (4.7 Å from the guest).", "guest's nearest atoms' distances, Å": {"Pd": [2.8, 2.81, 2.9, 2.9, 2.92, 2.92, 3.16, 3.18, 3.28, 3.31, 3.44, 3.49], "Si": [2.81, 2.81, 2.82, 2.82, 2.92]}, "guest's Bader charge, e": 1.79, "guest's Bader volume, Å³": 12.9, "guest's moment, μB": 0.0, "relaxation volume, Å³": -0.3, "atoms around the guest (x y z from it, Å)": "Pd 2.10 0.00 1.86; Si 0.59 1.93 1.95; Si 0.59 -1.93 1.96; Pd 2.09 0.00 -1.88; Si 0.59 1.94 -1.96; Si 0.58 -1.93 -1.97; Pd -1.86 1.45 -1.69; Pd -1.86 -1.45 -1.69; Si -2.92 0.01 0.05; Pd -1.89 -1.46 1.68; Pd -1.89 1.46 1.69; Pd 2.36 2.10 -0.01; Pd 2.38 -2.11 -0.01; Pd -0.53 -3.24 -0.02; Pd -0.57 3.26 -0.02; Pd -0.19 0.01 3.43; Pd -0.16 0.01 -3.49"}, "the highest saddle, in r²SCAN": {"on a hop in which": "the guest moves 3.42 Å", "guest's nearest atoms' distances, Å": {"Pd": [2.73, 2.73, 2.74, 2.77, 2.78, 3.22, 3.23], "Si": [2.81, 2.82, 3.1]}, "guest's Bader charge, e": 1.78, "guest's Bader volume, Å³": 15.0, "guest's moment, μB": 0.0, "relaxation volume, Å³": 8.0, "atoms around the guest (x y z from it, Å)": "Pd 0.90 -1.78 1.87; Pd 0.90 -1.78 -1.87; Pd -2.09 1.78 -0.01; Pd 0.25 2.18 1.70; Pd 0.25 2.18 -1.71; Si -0.55 0.05 -2.76; Si -0.55 0.05 2.76; Si 2.51 -1.81 0.00; Pd -2.71 -0.34 1.69; Pd -2.72 -0.34 -1.71"}, "path": {"about": "Energies here are r²SCAN's with the quicker settings, over form A, which is the lowest with the final ones. These hops can be repeated without end, and each round advances the guest by 3.23 Å along [0 1 0] on average.", "forms": {"A": {"energy, eV": 0.0, "form": "The guest is on a site of Pd, 0.12 Å from its centre. Empty site: Pd (4.7 Å from the guest)."}, "B": {"energy, eV": 0.11, "form": "The guest is on a site of Pd, 0.14 Å from its centre. Empty site: Pd (4.5 Å from the guest)."}, "C": {"energy, eV": 0.19, "form": "The guest is on a site of Pd, 0.2 Å from its centre. Empty site: Pd (3.6 Å from the guest)."}, "D": {"energy, eV": 0.18, "form": "The guest is on a site of Pd, 0.16 Å from its centre. Empty site: Pd (3.3 Å from the guest)."}}, "hops": [{"from": "A", "to": "B", "in which": "an atom of Pd moves 2.65 Å", "top, eV": 1.28}, {"from": "B", "to": "C", "in which": "an atom of Pd moves 3.39 Å", "top, eV": 1.29}, {"from": "C", "to": "D", "in which": "the guest moves 3.42 Å", "top, eV": 1.37}, {"from": "D", "to": "C", "in which": "an atom of Pd moves 2.89 Å", "top, eV": 1.31}, {"from": "C", "to": "B", "in which": "an atom of Pd moves 3.39 Å", "top, eV": 1.29}, {"from": "B", "to": "A", "in which": "an atom of Pd moves 2.65 Å", "top, eV": 1.28}]}, "notes_on_the_results": {"doubts": ["With the lone guest the whole cell distorts (its far half by 0.63 Å), so that energy may depend much on the cell's size."]}, "run_times": ["r²SCAN relaxation of the perfect supercell, in our DFT code (108 atoms): 83 s on 16 vCPUs (AMD EPYC).", "r²SCAN single points at the full cutoff, on the fine mesh with a search for lower electronic states, and on the coarse mesh, in our DFT code, 9 runs (107 to 108 atoms): 28 to 41 s each on one H100.", "single points in PBEsol, RPBE, optB86b-vdW, in our DFT code, 4 runs (107 to 108 atoms): 10 to 40 s each on one H100.", "relaxations of a reference crystal or molecule in each functional, in our DFT code, 8 runs (1 to 9 atoms): 5 to 43 s each on 8 vCPUs (AMD EPYC, Intel Xeon).", "a search for forms and paths with the learned potential PET-OMat-S 1.0, which only proposes structures (107 atoms): 770 s on 8 vCPUs (Intel Xeon).", "a stretch of the search for the lowest path, which is many r²SCAN relaxations and elastic bands, in our DFT code (107 atoms): 579 s on one H100.", "a search for single sites' forms with the learned potential PET-OMat-S 1.0, which only proposes structures, 2 runs (107 to 108 atoms): 158 to 696 s each on 4 vCPUs (Intel Xeon).", "r²SCAN relaxations of one site, in our DFT code, 2 runs (107 to 108 atoms): 579 to 731 s each on 8 vCPUs (AMD EPYC 9755, Intel Xeon)."]}